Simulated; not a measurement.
{"formula": "AgZnAl", "space_group": "P3m1", "property": "plasma frequency and Fermi velocity", "method": {"name": "r²SCAN", "program": "The DFT code and BoltzTraP2 26.3.1", "known_error": "In our tests on 28 metals, its plasma frequencies missed the measured ones by 13% in the median and were mostly too high, most of all in the magnets Fe and FeSn, at 1.7 and 2.6 times the measured."}, "notes": ["BoltzTraP2 interpolated the bands from 4352 irreducible k-points. The sums over the Fermi surface are at 300 K, without spin–orbit coupling. The plasma frequency is Drude's, unscreened. All electrons are taken to have one mean free path λ, which isn't calculated. Correlations that make electrons heavier are left out."], "structure": {"cell": {"a": 2.887, "c": 13.115}, "sites": [["Ag", "1a", 0, 0, 0], ["Ag", "1b", "1/3", "2/3", 0.4922], ["Zn", "1a", 0, 0, 0.3231], ["Zn", "1c", "2/3", "1/3", 0.1669], ["Al", "1b", "1/3", "2/3", 0.8314], ["Al", "1c", "2/3", "1/3", 0.6618]], "relaxed_in": "r²SCAN", "starting_structure": "a calculated one from the Alexandria database"}, "values": {"plasma_frequency_eV": 6.39, "rms_fermi_velocity_1e5_m_per_s": 10.0, "resistivity_times_mean_free_path_1e-16_ohm_m2": 13.2, "lowest_plasma_frequency_eV": 6.0, "highest_plasma_frequency_eV": 6.57, "resistivity_times_mean_free_path_along_best_axis_1e-16_ohm_m2": 12.2, "resistivity_times_mean_free_path_along_worst_axis_1e-16_ohm_m2": 15.9}, "ground_state": {"method": "r²SCAN", "program": "dft", "energy_above_hull_meV_per_atom": 36, "magnetic_order": "none"}, "notes_on_the_results": {"notes": ["The plasma frequency is 6.57 eV in the ab plane and 6.00 along c, with a root mean square of 6.39. On their own k-mesh, these sums have 0.24 states per eV and atom at the Fermi level.", "The resistivity times λ is 12.2 × 10⁻¹⁶ Ω m² in the ab plane and 15.9 along c, with a harmonic mean of 13.2.", "The remaining notes are on the crystal's structure and ground state.", "The crystal's relaxation began in space group Cm with 6 atoms in the primitive cell, and ended within 0.03 Å of the higher symmetry of space group P3m1."]}, "run_times": {"this_property": ["r²SCAN single point with band energies (6 atoms, 480 k-points, bands at 209 k-points): 70 s on 4 vCPUs (Intel Xeon).", "r²SCAN single point with band energies, 10 runs (6 atoms, 480 k-points): from 9 s (bands at 320 k-points) to 28 s (bands at 1,088 k-points) on 16 vCPUs (AMD EPYC), summing to 2.9 min.", "BoltzTraP2, band interpolation and Boltzmann transport, 3 runs (6 atoms, 4 bands): from 10 s (209 irreducible k-points) to 15 s (1,571 irreducible k-points) on 4 vCPUs (Intel Xeon), summing to 35 s.", "BoltzTraP2, band interpolation and Boltzmann transport (6 atoms, 4 bands, 4,352 irreducible k-points): 74 s on 32 vCPUs (AMD EPYC).", "Together these used 92 vCPU-minutes."]}}